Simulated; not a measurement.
{"series": "Rh(C2H4)2(acac)* + O* → Rh(CH3C(O)CHC(CH2)O)(C2H4)2* + OH* (acac is acetylacetonate, C5H7O2) on Rh(111)", "what_changes": "the layer that covers the face", "about": "These values are gathered from the members' own records, and the series may have further members that aren't given here. A pair of members is compared in the methods that have both. The methods disagree on it if two put it in opposite orders, each by more than any stated margin, and it's otherwise too close to tell if one is within that margin. Signs are counted likewise. A percentage is null where the mean size is within the margin. Agreement between methods doesn't show that they're right.", "quantities": [{"quantity": "the top above the reactants, in eV", "methods_and_checks": ["Plane-wave PAW DFT. rev-vdW-DF2 made the structures and vibrations, from starts that learned potentials proposed, and r²SCAN+rVV10, optB88-vdW and RPBE are single points on those structures. optB88-vdW is close kin to rev-vdW-DF2, so their agreement shows little. RPBE has no dispersion, so it binds large fragments too weakly, to the slab and to each other. A star marks what is adsorbed. Energies are electronic, with no zero-point energy unless they say so. PET-MAD ran with D3 dispersion. A covered cell keeps its whole layer, and no barrier to getting through that is counted. Against 15 barriers of small molecules on Ru, Rh, Ir and NiAl, derived from measurements (three are those of functionals that match molecular beams, one of them RPBE), the mean absolute error was 0.41 eV (46% of the mean size) in rev-vdW-DF2, 0.50 (55%) in r²SCAN+rVV10, 0.35 (39%) in optB88-vdW and 0.16 (18%) in RPBE. On average rev-vdW-DF2 put the 7 from the gas 0.56 eV (77%) too low, the 5 splittings on the surface 0.29 eV (31%) too low and the 3 recombinations 0.28 eV (22%) too high. In rev-vdW-DF2, 29 differences between them of over 0.2 eV (0.87 on average) were 58% off, and 86% had the right sign. So rev-vdW-DF2 missed our pass mark (0.2 eV and 25%, with differences under 50% off and 85% right in sign). RPBE met it. Trends between faces are barely tested. No measured case had a halogen, a precursor or a large ligand, or was on Mo or a silicide. That check is of clean faces. Among spectators only two values were checked, water's binding among O on Ru and CO's barrier to burning among O on Rh (with 0.44 of a layer, against the measured 0.5), and the mean absolute error was 0.18 eV (20% of the mean size) in rev-vdW-DF2, 0.33 (37%) in r²SCAN+rVV10, 0.18 (21%) in optB88-vdW and 0.27 (30%) in RPBE. These are too few for a pass."], "members": [{"member": "none", "rev-vdW-DF2": 1.06, "r²SCAN+rVV10": 1.1, "optB88-vdW": 1.05, "RPBE": 1.05}, {"member": "O*, 12 in the cell, or 7.6 a nm²", "note": "Its own record lists doubts. ", "rev-vdW-DF2": 1.25, "r²SCAN+rVV10": 0.89, "optB88-vdW": 1.48, "RPBE": 2.43}], "agreement": {"margin": 0.05, "all methods but RPBE": {"on_each_member's_sign": {"agree": 2, "disagree": 0}, "on_each_pair's_order": {"agree": 0, "disagree": 1}}, "all methods": {"on_each_member's_sign": {"agree": 2, "disagree": 0}, "on_each_pair's_order": {"agree": 0, "disagree": 1}}, "r²SCAN+rVV10 against rev-vdW-DF2": {"on_each_member's_sign": {"agree": 2, "disagree": 0}, "on_each_pair's_order": {"agree": 0, "disagree": 1}, "mean_difference": -0.16, "mean_absolute_difference_as_percent_of_the_mean_size": 17.3, "mean_absolute_difference_in_changes_between_members_as_percent_of_their_mean_size": 210.5}, "optB88-vdW against rev-vdW-DF2": {"on_each_member's_sign": {"agree": 2, "disagree": 0}, "on_each_pair's_order": {"agree": 1, "disagree": 0}, "mean_difference": 0.11, "mean_absolute_difference_as_percent_of_the_mean_size": 10.4, "mean_absolute_difference_in_changes_between_members_as_percent_of_their_mean_size": 126.3}, "RPBE against rev-vdW-DF2": {"on_each_member's_sign": {"agree": 2, "disagree": 0}, "on_each_pair's_order": {"agree": 1, "disagree": 0}, "mean_difference": 0.585, "mean_absolute_difference_as_percent_of_the_mean_size": 51.5, "mean_absolute_difference_in_changes_between_members_as_percent_of_their_mean_size": 626.3}}}]}